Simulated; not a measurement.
{"formula": "CaMnSnBr6", "space_group": "P-31c", "property": "relaxed structure and formation energy", "method": {"name": "r²SCAN+U+rVV10 (U = 1.7 eV on Mn)", "program": "dft", "known_error": "On oxides and halides with a U in our tests, it missed measured formation enthalpies by 0.03 eV per atom and volumes by 2% on average. Its competing phases and elements may have used any of our builds. Put on one zero, their energies agreed within 0.13 meV per atom in nine of ten, but about one magnetic run in fifty ended in another state."}, "notes": ["A learned potential took the relaxation's first steps, and DFT finished it. No distortion of lower symmetry was looked for, except any that an order of spins or orbitals brings, so the crystal may be unstable against one.", "The values with spin–orbit coupling rest on a further run, with no atom moved and the spins started along c. All the others leave it out.", "The hull is built from a list of measured and predicted phases of these elements, in the same method. Most of those were relaxed by a learned potential and then loosely by DFT, which in a few left the potential's cell as it was.", "The energies of the metals with a U, and of O₂, F₂ and Cl₂, each have a shift that is fitted to measured formation enthalpies.", "Through its 6 Br, Ca shares edges with 3 Mn, and corners with 6 Sn. Through its 6 Br, Mn shares edges with 3 Ca, and corners with 6 Sn. Through its 6 Br, Sn shares corners with 6 Ca and 6 Mn.", "Our list of phases has no other structure of this formula, so none was compared.", "In our tests on five chlorides and bromides, the gap in r²SCAN with a U was up to 1.5 eV too narrow.", "With spin–orbit coupling a gap in r²SCAN+U+rVV10 is usually too narrow, so it needn't be nearer the real one than the gap without.", "r²SCAN+U+rVV10 can choose the wrong magnetic order, or give one to a crystal that really has none."], "values": {"formation_energy_eV_per_atom": -1.426, "energy_above_hull_meV_per_atom": 37, "band_gap_eV": 3.04, "gap_is_direct": false, "least_direct_gap_eV": 3.06, "density_g_per_cm3": 4.14, "volume_Å3_per_atom": 30.86, "magnetic_order": "antiferromagnetic", "kind_of_order_is_decided_in_this_method": true, "net_moment_μB_per_formula_unit": 0.0, "formation_energy_with_spin_orbit_eV_per_atom": -1.419, "band_gap_with_spin_orbit_eV": 2.84, "dimensions_of_bonding": 3, "is_polar": false, "nearest_neighbours_Å": {"Mn–Br": 2.7, "Ca–Br": 2.87, "Sn–Br": 2.98}, "neighbours": {"Ca": "6 Br at 2.87 Å [CaBr₆ octahedron, angles 82 to 93°]", "Mn": "6 Br at 2.70 Å [MnBr₆ octahedron]", "Sn": "6 Br at 2.98 Å [SnBr₆ octahedron]", "Br": "1 Mn at 2.70 Å, 1 Ca at 2.87 Å and 1 Sn at 2.98 Å"}, "lowest_mixture_of_other_formulas": [{"formula": "SnBr2", "space_group": "Pnma", "share_of_atoms": 0.333, "formation_energy_eV_per_atom": -0.832, "structure_is_from": "the Materials Project"}, {"formula": "CaBr2", "space_group": "R-3m", "share_of_atoms": 0.333, "formation_energy_eV_per_atom": -2.298, "structure_is_from": "Alexandria"}, {"formula": "MnBr2", "space_group": "P-3m1", "share_of_atoms": 0.333, "formation_energy_eV_per_atom": -1.26}], "energy_above_that_mixture_meV_per_atom": 37}, "structure": {"cell": {"a": 7.085, "c": 12.779}, "sites": [["Ca", "2c", "1/3", "2/3", 0.25], ["Mn", "2d", "2/3", "1/3", 0.25], ["Sn", "2b", 0, 0, 0], ["Br", "12i", 0.0195, 0.3609, 0.6277]], "relaxed_in": "r²SCAN+U+rVV10 (U = 1.7 eV on Mn)", "before_relaxation": {"source": "a calculated one from the Alexandria database", "space_group": "P-31c", "cell": {"a": 7.153, "c": 13.048}, "sites": [["Ca", "2c", "1/3", "2/3", 0.25], ["Mn", "2d", "2/3", "1/3", 0.25], ["Sn", "2b", 0, 0, 0], ["Br", "12i", 0.0227, 0.3621, 0.6299]]}}, "notes_on_the_results": {"notes": ["The formation energy is relative to fcc Ca, Mn's fitted energy, grey Sn and solid Br₂.", "The CaBr₂ in the mixture lies 7 meV per atom below a measured form, which is in space group Pnnm (COD 4031227).", "Occupations of the d shells' natural orbitals, out of 1 for each spin, with U = 1.7 eV on Mn: Mn, majority 1.00 × 3, 0.99 × 2 and minority 0.10 × 2, 0.02 × 3.", "The band gap is indirect, from Γ to a point near k = (0.33, 0.33, 0.49). The least direct gap lies at a point near k = (0.33, 0.33, 0.49). Here k is in the reciprocal axes of the conventional cell."]}, "run_times": {"relaxation_and_ground_state": ["The learned potential PET-OMat, first guess at the structure, which DFT may not use (18 atoms): 12 s on 4 vCPUs (AMD EPYC).", "r²SCAN+U+rVV10 single point, 5 runs (18 atoms, spin-polarised): from 14 s (12 k-points, light settings) to 28 s (32 k-points) on 4 vCPUs (Intel Xeon), summing to 1.7 min.", "r²SCAN+U+rVV10 single point, 6 runs (spin-polarised): from 12 s (36 atoms, 9 k-points, light settings) to 26 s (18 atoms, 75 k-points) on 16 vCPUs, summing to 93 s.", "r²SCAN+U+rVV10 relaxation (18 atoms, 32 k-points, spin-polarised, 4 steps): 17 s on 16 vCPUs (Intel Xeon).", "r²SCAN+U+rVV10 single point with band energies, 3 runs (18 atoms, spin-polarised): from 18 s (12 k-points, bands at 10 k-points) to 34 s (75 k-points, bands at 25 k-points) on 16 vCPUs (Intel Xeon), summing to 78 s.", "r²SCAN+U+rVV10+SOC single point with band energies, 2 runs (18 atoms, 12 k-points): 24 s (bands at 10 k-points) and 52 s (with a search for the band edges over many further k-points) on 16 vCPUs (AMD EPYC).", "Together these used 78 vCPU-minutes."]}}